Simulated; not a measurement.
{"formula": "Ba2HoCu3O7", "space_group": "Pmmm", "property": "magnetic moments under pressure", "method": {"name": "r²SCAN, from cells of slightly less and more volume with the shape and atoms relaxed, at 0 K", "program": "our DFT code", "known_error": "In our tests of r²SCAN on three strongly magnetic metals, the net moment's fall with pressure was within 12% of the measured one in two of them, but three times too small in YFe₂, and in 29 crystals whose d ln m/d ln V was 1 or more, another meta-GGA found no magnetic order in half, and typically differed by a factor of two in the rest; none of those tests used our PAW files with 4f in the core."}, "notes": ["The remaining notes are on the crystal's structure and ground state.", "Ho is calculated as trivalent, with its 4f electrons held in the core, so their moment and levels are left out. Its PAW file is pslibrary's, regenerated with an added f projector that was set by agreement with VASP.", "Without a U, r²SCAN can turn an insulating oxide or halide with moments into a metal.", "r²SCAN can give a metal moments that are too large, or that the real one lacks, and can choose the wrong order."], "values": {"log_moment_slope_with_log_volume": 0.07, "hydrostatic_bulk_modulus_GPa": 121}, "measured": ["Measured: bulk modulus 167 GPa (powder, oxygen content 7-δ, high-pressure X-ray diffraction).", "Measured: bulk modulus 167 GPa (powder, oxygen-deficient O7-δ, high-pressure X-ray diffraction)."], "structure": {"cell": {"a": 3.811, "b": 3.863, "c": 11.622}, "sites": [["Ba", "2q", 0, 0, 0.3174], ["Ho", "1a", 0, 0, 0], ["Cu", "1h", 0.5, 0.5, 0.5], ["Cu", "2t", 0.5, 0.5, 0.1442], ["O", "1d", 0.5, 0, 0.5], ["O", "2r", 0, 0.5, 0.1207], ["O", "2s", 0.5, 0, 0.1211], ["O", "2t", 0.5, 0.5, 0.3408]], "relaxed_in": "r²SCAN", "starting_structure": "a calculated one from the Materials Project"}, "ground_state": {"method": "r²SCAN", "program": "our DFT code", "energy_above_hull_meV_per_atom": 11, "magnetic_order_without_4f_moments": "antiferromagnetic"}, "notes_on_the_results": {"notes": ["With 2% less and more volume (steps of 0.02 in ln V), and the shape and atoms relaxed, in the same magnetic order, the pressure changes by +2.58 and −2.26 GPa, which is a bulk modulus of 121 GPa. Each 1% of volume changes a by 0.22%, b by 0.20% and c by 0.58%.", "The integral of the spin density's size, which is 0.09 μB per atom, changes by −0.09% when squeezed and by +0.20% when stretched, so d ln m/d ln V is 0.07."]}, "run_times": {"this_property": ["Our DFT code, r²SCAN relaxation in a fixed cell, 6 runs (26 atoms, 243 k-points, spin-polarised): from 79 s (4 steps) to 2.3 min (5 steps) on 16 vCPUs (AMD EPYC), summing to 10 min."]}}